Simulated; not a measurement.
{"formula": "ZnO", "crystal": "ZnO", "space_group": "P6_3mc", "property": "how much a point defect lowers the lattice thermal conductivity", "of": {"defect": "Er on Zn's site", "site": "2b (0.3333, 0.6667, -0.0003)", "charge": 1, "unpaired_electrons": 0, "guest's_distance_from_that_site_in_r²SCAN_Å": 0.09, "masses_amu": {"Er": 167.3, "Zn": 65.4}, "1e20_per_cm3_as_percent_of_the_atoms": 0.12}, "series": ["Defects on Zn's site in ZnO, at a charge of +1, as scatterers of heat", "Er on Zn's site in ZnO, at each charge, as a scatterer of heat", "Er on Zn's site in different crystals, at a charge of +1, as a scatterer of heat"], "method": {"programs": "VASP 6.6.1 for the forces, phono3py 4.13 for three-phonon scattering and the Boltzmann equation, FourPhonon 1.3 for four-phonon scattering, and our own scripts for the sum over the three lowest branches, isotope scattering (by Tamura's formula), relaxations, force constants and T-matrix", "steps": ["The defect's spin and starting structure were taken from a separate search of ours in VASP, among several structures. By that search's energies in r²SCAN, set against HSE06's band edges, this is its stable charge for Fermi levels from 0 to 2.51 eV above the valence-band top, in a gap of 2.54 eV.", "It was relaxed in r²SCAN in supercells of 72 and 192 sites, and from r²SCAN's structure in HSE06 and in PBEsol in 72, each at that method's own lattice constants, in a uniform background charge. Since one k-point can distort a defect in the small supercell, r²SCAN relaxed it there with 3 symmetric ones, and the force that one alone then leaves was taken out of the other two methods' relaxations. Its distances and stretching constants are given for the large supercell in r²SCAN, and for the small one in the other two.", "In each of those, force constants were calculated for the guest and its first neighbours, and for any far-moved or spin-bearing atoms and their neighbours, by moves of ±0.02 Å, with symmetry used for equivalent atoms. In r²SCAN's small supercell that was done for the nearest 18 atoms, out to about the second neighbours, and every method takes the outer ones' part from there. HSE06 and PBEsol take the change from the small supercell to the large one from r²SCAN. Further out, to about 9 Å, the change in the force constants comes from the defect's strain and the pure crystal's third-order constants.", "Each phonon's rate of scattering is the T-matrix's, which holds to all orders for one defect in an endless crystal (after Mingo and others, 2010). It's averaged over the defect's orientations, multiplied by the concentration, and added to the phonon's other rates. A rate that is given for a frequency is a weighted mean over the phonons within about 12% of it, each scaled to it as the fourth power (or within about 20% and as the square, for the pure crystal's). So near a sharp resonance it can be far from the rate at that very frequency. Mass and bonds interfere, so their separate parts don't add up to the whole. A resonance here is a frequency at which one scattering channel's phase shift rises through an odd multiple of π/2, where that channel scatters as strongly as it can. It may be sharp or very broad, and is counted only if the shift goes on by at least 0.1π before it falls back. The shifts are found with the crystal's spectrum smoothed over about 0.2% of its highest frequency, so a resonance that needs a sharper feature of that spectrum, such as a flat band's edge, isn't counted. In 200 tests on coarser grids of frequencies and wavevectors, 96% gave the same result within 3%. In the others the lowest resonance moved by up to 60%, or was found on only one grid.", "The pure crystal was relaxed in each method, at 0 K and with no thermal expansion. HSE06's was relaxed in r²SCAN with the hybrid's change in the forces and stress added, as found in a supercell of 72 atoms.", "Its harmonic force constants come from moving each atom by ±0.02 Å, in r²SCAN in a supercell of 192 atoms. HSE06's and PBEsol's are those, plus the method's own difference from r²SCAN in 72 atoms. Each supercell has one k-point, away from Γ, and a cutoff of 420 eV. The dipoles' long-range part has VASP's Born charges in PBEsol, and the electronic permittivity in r²SCAN from our DFT code. It's multiplied by 1.09 in HSE06 and 0.88 in PBEsol, as fitted to their distant force constants.", "Its third- and fourth-order constants were fitted to the forces in small, randomly shaken supercells, in r²SCAN and in PBEsol. HSE06 has no fit of its own. It takes r²SCAN's, with the third order multiplied by 0.94, the ratio of the two methods' cubic forces in one shaken supercell.", "The conductivity is the lattice's alone, with three-phonon, four-phonon and natural isotope scattering, and is a mean over directions unless one is named. Relaxation times were summed over a mesh of 10,625 wavevectors, except in the three lowest branches, which our own script summed over 6,000 distinct ones that crowd towards Γ. There the three- and four-phonon rates are interpolated, with the three-phonon ones near Γ calculated on meshes two and four times as fine. For longer waves than were calculated, both are taken to fall as the square of the frequency. What the full solution of the Boltzmann equation adds to the relaxation times' result was taken from a mesh of 2,025 wavevectors, and the tunnelling between branches was added."], "known_error": "This method missed our pass mark against measurements at 300 K. For 11 impurities that give few free carriers, r²SCAN's added thermal resistivity is typically off by a factor of 1.6, either way, where the mark was 1.5. The worst three are off by 2.5 to 3, and the conductivity itself typically by 22%. Of 21 pairs of their samples that differ clearly, 15 are in the right order. A twelfth impurity gave no result. No oxide is in that check. It's much worse for dopants that give free carriers. For five in Si, 3C-SiC and GaN, the measured added resistivity is typically four times r²SCAN's, and can be far more, probably because the carriers' own scattering is left out. So these values aren't those of a crystal with that many free carriers. The change in the force constants is cut off beyond the nearest atoms, in every method alike. Against r²SCAN's own forces for a frozen sound wave, on ten dopants, that put the bonds' part of the scattering off by about 10% in the middle of the acoustic band, and by a typical factor of 1.5 (2.7 at worst) at the lowest frequencies tested, either way. Against published calculations of 12 defects, r²SCAN's added resistivity is within 40% for nine. For three shallow dopants it's about two to four times smaller than theirs, which we haven't explained."}, "results": {"r²SCAN": {"mean_conductivity_at_300_K_without_free_carriers_W_per_m_K": {"pure": 45.6, "1e17 per cm³": 45.5, "1e18 per cm³": 44.6, "1e19 per cm³": 39.4, "1e20 per cm³": 25.2, "1e21 per cm³": 9.52}, "defects_per_cm3_that_lower_it_by": {"a tenth": 6.4e+18, "half": 1.4e+20}, "with_1e20_defects_per_cm3": {"fall_at_300_K_percent": 45, "added_thermal_resistivity_at_300_K_m_K_per_kW": 18, "conductivity_at_300_K_with_part_of_the_scattering_W_per_m_K": {"the change of mass alone": 31.0, "the change of the bonds alone": 31.7}, "other_conductivities_W_per_m_K": {"across c, at 300 K": {"pure": 44.1, "with_defects": 24.7}, "along c, at 300 K": {"pure": 48.6, "with_defects": 26.2}, "at 200 K": {"pure": 77.9, "with_defects": 34.4}, "at 400 K": {"pure": 31.5, "with_defects": 19.7}, "at 600 K": {"pure": 18.9, "with_defects": 13.5}, "with boundaries that limit free paths to 20 nm, at 300 K": {"pure": 11.0, "with_defects": 9.22}, "with boundaries that limit free paths to 100 nm, at 300 K": {"pure": 22.2, "with_defects": 15.6}, "with boundaries that limit free paths to 1000 nm, at 300 K": {"pure": 36.3, "with_defects": 21.0}}, "below_which_half_of_the_heat_is_carried_by_relaxation_times_at_300_K": {"frequency_THz": {"pure": 2.4}, "free_path_nm": {"pure": 98}}, "mean_scattering_rates_of_phonons_at_300_K_per_ns": {"1.5 THz": {"by_the_defects": 93, "by_their_mass_alone": 4.8, "by_their_bonds_alone": 65, "in_the_pure_crystal": 14}, "2 THz": {"by_the_defects": 77, "by_their_mass_alone": 37, "by_their_bonds_alone": 49, "in_the_pure_crystal": 22}, "3 THz": {"by_the_defects": 45, "by_their_mass_alone": 29, "by_their_bonds_alone": 33, "in_the_pure_crystal": 72}, "4 THz": {"by_the_defects": 29, "by_their_mass_alone": 24, "by_their_bonds_alone": 17, "in_the_pure_crystal": 120}}}, "the_guest's_neighbours": [{"to": "3 O", "distance_Å": 2.1, "stretching_constant_eV_per_Å2": 11.4}, {"to": "1 O", "distance_Å": 2.12, "stretching_constant_eV_per_Å2": 9.8}], "Zn's_neighbours_in_the_pure_crystal": [{"to": "3 O", "distance_Å": 1.97, "stretching_constant_eV_per_Å2": 6.0}, {"to": "1 O", "distance_Å": 1.98, "stretching_constant_eV_per_Å2": 5.6}], "principal_stiffnesses_against_moving_that_atom_alone_eV_per_Å2": {"Er": [16.9, 21.9, 21.9], "Zn in the pure crystal": [10.8, 11.5, 11.5]}}, "HSE06": {"mean_conductivity_at_300_K_without_free_carriers_W_per_m_K": {"pure": 51.5, "1e17 per cm³": 51.4, "1e18 per cm³": 50.3, "1e19 per cm³": 44.0, "1e20 per cm³": 28.0, "1e21 per cm³": 11.0}, "defects_per_cm3_that_lower_it_by": {"a tenth": 5.8e+18, "half": 1.3e+20}, "with_1e20_defects_per_cm3": {"fall_at_300_K_percent": 46, "added_thermal_resistivity_at_300_K_m_K_per_kW": 16, "conductivity_at_300_K_with_part_of_the_scattering_W_per_m_K": {"the change of mass alone": 34.2, "the change of the bonds alone": 36.6}, "other_conductivities_W_per_m_K": {"across c, at 300 K": {"pure": 50.4, "with_defects": 28.0}, "along c, at 300 K": {"pure": 53.7, "with_defects": 28.2}, "at 200 K": {"pure": 88.8, "with_defects": 39.1}, "at 400 K": {"pure": 35.4, "with_defects": 21.8}, "at 600 K": {"pure": 21.1, "with_defects": 14.9}, "with boundaries that limit free paths to 20 nm, at 300 K": {"pure": 11.0, "with_defects": 9.16}, "with boundaries that limit free paths to 100 nm, at 300 K": {"pure": 22.6, "with_defects": 15.6}, "with boundaries that limit free paths to 1000 nm, at 300 K": {"pure": 39.1, "with_defects": 21.9}}, "below_which_half_of_the_heat_is_carried_by_relaxation_times_at_300_K": {"frequency_THz": {"pure": 2.3}, "free_path_nm": {"pure": 140}}, "mean_scattering_rates_of_phonons_at_300_K_per_ns": {"1.5 THz": {"by_the_defects": 110, "by_their_mass_alone": 3.9, "by_their_bonds_alone": 22, "in_the_pure_crystal": 11}, "2 THz": {"by_the_defects": 73, "by_their_mass_alone": 28, "by_their_bonds_alone": 64, "in_the_pure_crystal": 18}, "3 THz": {"by_the_defects": 46, "by_their_mass_alone": 36, "by_their_bonds_alone": 32, "in_the_pure_crystal": 66}, "4 THz": {"by_the_defects": 35, "by_their_mass_alone": 27, "by_their_bonds_alone": 20, "in_the_pure_crystal": 130}}}, "lowest_resonance": {"frequency_THz": 1.6}, "the_guest's_neighbours": [{"to": "3 O", "distance_Å": 2.09, "stretching_constant_eV_per_Å2": 11.8}, {"to": "1 O", "distance_Å": 2.12, "stretching_constant_eV_per_Å2": 10.0}], "Zn's_neighbours_in_the_pure_crystal": [{"to": "3 O", "distance_Å": 1.98, "stretching_constant_eV_per_Å2": 5.6}, {"to": "1 O", "distance_Å": 1.99, "stretching_constant_eV_per_Å2": 5.2}], "principal_stiffnesses_against_moving_that_atom_alone_eV_per_Å2": {"Er": [17.6, 22.6, 22.6], "Zn in the pure crystal": [10.6, 11.4, 11.4]}}, "PBEsol": {"mean_conductivity_at_300_K_without_free_carriers_W_per_m_K": {"pure": 44.0, "1e17 per cm³": 43.8, "1e18 per cm³": 43.0, "1e19 per cm³": 38.0, "1e20 per cm³": 24.6, "1e21 per cm³": 9.63}, "defects_per_cm3_that_lower_it_by": {"a tenth": 6.5e+18, "half": 1.5e+20}, "with_1e20_defects_per_cm3": {"fall_at_300_K_percent": 44, "added_thermal_resistivity_at_300_K_m_K_per_kW": 18, "conductivity_at_300_K_with_part_of_the_scattering_W_per_m_K": {"the change of mass alone": 29.9, "the change of the bonds alone": 31.3}, "other_conductivities_W_per_m_K": {"across c, at 300 K": {"pure": 42.8, "with_defects": 24.3}, "along c, at 300 K": {"pure": 46.3, "with_defects": 25.3}, "at 200 K": {"pure": 75.2, "with_defects": 34.0}, "at 400 K": {"pure": 30.4, "with_defects": 19.2}, "at 600 K": {"pure": 17.9, "with_defects": 13.0}, "with boundaries that limit free paths to 20 nm, at 300 K": {"pure": 10.4, "with_defects": 8.7}, "with boundaries that limit free paths to 100 nm, at 300 K": {"pure": 20.8, "with_defects": 14.8}, "with boundaries that limit free paths to 1000 nm, at 300 K": {"pure": 34.5, "with_defects": 20.2}}, "below_which_half_of_the_heat_is_carried_by_relaxation_times_at_300_K": {"frequency_THz": {"pure": 2.2}, "free_path_nm": {"pure": 110}}, "mean_scattering_rates_of_phonons_at_300_K_per_ns": {"1.5 THz": {"by_the_defects": 93, "by_their_mass_alone": 5.5, "by_their_bonds_alone": 47, "in_the_pure_crystal": 13}, "2 THz": {"by_the_defects": 73, "by_their_mass_alone": 46, "by_their_bonds_alone": 46, "in_the_pure_crystal": 22}, "3 THz": {"by_the_defects": 41, "by_their_mass_alone": 27, "by_their_bonds_alone": 29, "in_the_pure_crystal": 77}, "4 THz": {"by_the_defects": 23, "by_their_mass_alone": 21, "by_their_bonds_alone": 14, "in_the_pure_crystal": 120}}}, "the_guest's_neighbours": [{"to": "3 O", "distance_Å": 2.1, "stretching_constant_eV_per_Å2": 11.5}, {"to": "1 O", "distance_Å": 2.12, "stretching_constant_eV_per_Å2": 10.0}], "Zn's_neighbours_in_the_pure_crystal": [{"to": "4 O", "distance_Å": 1.97, "stretching_constant_eV_per_Å2": 5.6}], "principal_stiffnesses_against_moving_that_atom_alone_eV_per_Å2": {"Er": [16.8, 21.2, 21.2], "Zn in the pure crystal": [10.4, 10.9, 10.9]}}}, "structure": {"host": {"cell_in_Å": {"r²SCAN": {"a": 3.241, "c": 5.22}, "HSE06": {"a": 3.255, "c": 5.244}, "PBEsol": {"a": 3.236, "c": 5.225}}, "sites_in_r²SCAN": [["Zn", "2b", 0.3333, 0.6667, -0.0003], ["O", "2b", 0.3333, 0.6667, 0.3793]], "starting_structure": "a measured one from the Crystallography Open Database"}, "the_guest's_place_in_r²SCAN_as_fractions_of_the_cell": [0.333, 0.666, 0.982], "nearby_atoms_in_r²SCAN_in_Å_from_the_guest_with_x_along_a_and_y_in_the_plane_of_a_and_b": [["Er", 0.0, 0.0, 0.0], ["O", 1.75, -1.01, -0.58], ["O", 0.0, 2.02, -0.58], ["O", -1.75, -1.01, -0.58], ["O", 0.0, 0.0, 2.12], ["O", 0.0, 0.0, -2.99], ["Zn", 1.69, -0.98, -2.59], ["Zn", 0.0, 1.95, -2.59], ["Zn", -1.69, -0.98, -2.59], ["Zn", -1.66, 2.88, 0.1], ["Zn", 1.67, -2.88, 0.1], ["Zn", 3.33, 0.0, 0.1], ["Zn", 1.67, 2.88, 0.1], ["Zn", -3.33, 0.0, 0.1], ["Zn", -1.66, -2.88, 0.1], ["Zn", 1.65, -0.95, 2.77], ["Zn", 0.0, 1.91, 2.77], ["Zn", -1.65, -0.95, 2.77]]}, "notes": {"on all the methods": ["These values are for this defect alone, spread at random, with no clusters or precipitates. The higher concentrations may be far more than the crystal can dissolve.", "A charged defect comes with free carriers or with other defects that balance its charge, and their own scattering is left out, as is any heat that carriers conduct. For a shallow dopant, the free carriers can scatter more than the dopant does.", "The charge's pull on the ions is included only within the supercell. In 16 tests in r²SCAN, carrying it on to 11 Å by Coulomb's law typically raised the added resistivity by about 10% (from −4 to +21%), so it's probably a little low here, unless other charges screen that pull. The rates at the lowest frequencies typically rose by half, and at most nearly threefold, while some others fell. In 56 more tests it moved the lowest resonance by over 10% in about a tenth, and at most by a factor of two.", "The 4f electrons of Er are held in the core, as many as Er³⁺ has.", "Spin–orbit coupling is left out.", "In r²SCAN, the added resistivity at 1e20 per cm³ changes by 3.1% without the finest mesh of wavevectors, by relaxation times, and by 5.8% if the second neighbours' own force constants come from the strain alone.", "The pure crystal's own force constants and scattering rates were calculated once beforehand, in 715 core-hours, which the runs below leave out.", "VASP prints its BRMIX warning once in a charged cell's first, rough run, since that starts from neutral atoms' density. That one is harmless."]}, "run_times": ["r²SCAN relaxation in VASP, 4 runs (72 to 192 atoms): 505 to 2,847 s each on 32 vCPUs (AMD EPYC, Intel Xeon).", "r²SCAN relaxation in VASP (72 atoms): 175 s on 16 vCPUs (AMD EPYC).", "r²SCAN force constants in VASP, 2 runs (72 atoms): 2,330 to 2,489 s each on 16 vCPUs (AMD EPYC).", "the change in the force constants, and the supercell's stability, 8 runs: 1 to 2 s each on 4 vCPUs (AMD EPYC, Intel Xeon).", "r²SCAN force constants in VASP, 3 runs (192 atoms): 4,024 to 6,474 s each on 32 vCPUs (AMD EPYC, Intel Xeon).", "the T-matrix, and the Boltzmann equation in phono3py, 3 runs: 184 to 206 s each on 16 vCPUs (Intel Xeon).", "the scattering's phase shifts, for any resonances, 3 runs: 69 to 92 s each on 16 vCPUs (AMD EPYC).", "HSE06 relaxation in VASP, 2 runs (72 atoms): 2,435 to 4,019 s each on 32 vCPUs (AMD EPYC).", "HSE06 force constants in VASP, 3 runs (72 atoms): 6,351 to 8,192 s each on 32 vCPUs (AMD EPYC).", "PBEsol relaxation in VASP (72 atoms): 279 s on 16 vCPUs (AMD EPYC).", "PBEsol force constants in VASP (72 atoms): 1,101 s on 16 vCPUs (AMD EPYC)."]}